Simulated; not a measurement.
{"formula": "AlAs", "space_group": "P6_3mc", "property": "lattice thermal conductivity", "of": {"temperature_K": 600}, "method": {"name": "the phonons' Boltzmann equation with three-phonon, four-phonon and isotope scattering, and wave-like tunnelling between branches, on forces from r²SCAN", "program": "The DFT code, phono3py 4.13 and FourPhonon 1.3, with our own scripts for the force constants", "known_error": "In our test of r²SCAN near 300 K on 44 crystals that are bonded in three dimensions, it lay typically 13% above single crystals' measured values and 50% above polycrystals', and one in ten was off by a factor of 2."}, "notes": ["The conductivity is a mean over directions, for the perfect lattice as it is at 0 K, whether or not that survives to this temperature.", "The force constants were fitted to the forces in 108 randomly displaced supercells, with Born charges found by perturbation theory with r²SCAN.", "The strongest bonds set the cubic forces' share, which says little of a loosely held atom.", "The carriers' medians are weighted by the heat that each mode carries, and that of the free path needn't be the product of the other two. These medians follow whichever modes still carry the heat, so more scattering can raise them.", "Branches are counted from the lowest at each wavevector.", "The phonons' mesh has 3,971 wavevectors, and a listed mode's share of the heat is that of all its equivalent wavevectors together. The modes nearest Γ also stand for the longer waves that the mesh misses, so their shares, and those of the lowest frequencies, depend on the mesh. The four-phonon rates are sampled at random, so the lifetime and share of a mode that is scattered mostly that way can be far off.", "The grains' walls are taken to scatter every phonon. The values by axis within one grain have the bulk crystal's tunnelling.", "Wavevectors q are in the reciprocal axes of the conventional cell.", "The remaining notes are on the crystal's structure and ground state.", "The gap in r²SCAN is typically 20 to 30% too narrow, by our tests."], "values": {"conductivity_W_per_m_K": 34, "conductivity_by_axis_W_per_m_K": {"a": 34, "b": 34, "c": 34}, "isotopically_pure_conductivity_W_per_m_K": 34, "conductivity_in_100_nm_grains_W_per_m_K": 15, "conductivity_by_axis_within_one_100_nm_grain_W_per_m_K": {"a": 15, "b": 15, "c": 15}, "frequency_below_which_heat_is_carried_in_100_nm_grains_cm-1": {"50%": 99, "90%": 156}, "percent_of_heat_by_the_lowest_three_branches_in_100_nm_grains": 64, "lattice_thermal_diffusivity_mm2_per_s": 19, "isochoric_heat_capacity_MJ_per_m3_K": 1.75, "heat_carriers": {"median_free_path_nm": 140, "median_speed_km_per_s": 3.0, "median_lifetime_ps": 39, "percent_of_heat_capacity_that_carries_half_the_heat": 2.6}, "frequency_below_which_heat_is_carried_cm-1": {"50%": 78, "90%": 124}, "percent_of_heat_by_frequency_cm-1": {"0 to 20": 3, "20 to 40": 13, "40 to 60": 16, "60 to 80": 18, "80 to 100": 17, "100 to 120": 19, "120 to 140": 6, "140 to 160": 2, "over 160": 4}, "percent_of_heat_by_branch": {"1": 23, "2": 29, "3": 23, "4": 11, "5": 11, "6": 1, "7 to 12": 2}, "modes_that_carry_the_most_heat": [{"branch": 3, "at": "q = (1/19, 0, 0)", "equivalent_wavevectors": 6, "frequency_cm-1": 31, "speed_km_per_s": 6.0, "lifetime_ps": 230, "percent_of_heat": 3.1}, {"branch": 3, "at": "q = (1/19, 0, 1/11)", "equivalent_wavevectors": 12, "frequency_cm-1": 40, "speed_km_per_s": 5.8, "lifetime_ps": 120, "percent_of_heat": 2.5}, {"branch": 2, "at": "q = (1/19, 0, 1/11)", "equivalent_wavevectors": 12, "frequency_cm-1": 26, "speed_km_per_s": 3.8, "lifetime_ps": 220, "percent_of_heat": 2.0}, {"branch": 3, "at": "q = (1/19, 1/19, 1/11)", "equivalent_wavevectors": 12, "frequency_cm-1": 58, "speed_km_per_s": 5.5, "lifetime_ps": 100, "percent_of_heat": 1.6}, {"branch": 3, "at": "q = (1/19, 0, 2/11)", "equivalent_wavevectors": 12, "frequency_cm-1": 64, "speed_km_per_s": 5.9, "lifetime_ps": 83, "percent_of_heat": 1.5}, {"branch": 1, "at": "q = (1/19, 0, 1/11)", "equivalent_wavevectors": 12, "frequency_cm-1": 22, "speed_km_per_s": 3.2, "lifetime_ps": 220, "percent_of_heat": 1.4}, {"branch": 2, "at": "q = (1/19, 0, 0)", "equivalent_wavevectors": 6, "frequency_cm-1": 17, "speed_km_per_s": 3.3, "lifetime_ps": 310, "percent_of_heat": 1.3}, {"branch": 3, "at": "q = (2/19, 0, 1/11)", "equivalent_wavevectors": 12, "frequency_cm-1": 66, "speed_km_per_s": 5.7, "lifetime_ps": 69, "percent_of_heat": 1.1}], "heat_capacity_weighted_anharmonic_linewidth_percent_of_frequency": 0.8, "cubic_forces_at_classical_thermal_displacements_percent_of_harmonic": 23, "four_phonon_percent_of_heat_carrying_phonons_scattering": 31, "tunnelling_percent_of_conductivity": 0}, "structure": {"cell": {"a": 4.007, "c": 6.586}, "sites": [["Al", "2b", "1/3", "2/3", 0], ["As", "2b", "1/3", "2/3", 0.3744]], "relaxed_in": "r²SCAN", "starting_structure": "a calculated one from the Alexandria database"}, "ground_state": {"method": "r²SCAN", "program": "dft", "energy_above_hull_meV_per_atom": 6, "magnetic_order": "none"}, "notes_on_the_results": {"notes": ["The conductivity would be 58% higher without four-phonon scattering, and 1% lower in the relaxation-time approximation.", "Our own correction for the longest sound waves, which phono3py's mesh samples poorly, gives 6% of the conductivity.", "By the fitted force constants, the lowest optical mode at Γ is 76 cm⁻¹, moving the atoms mostly perpendicular to c, with 75% of its kinetic energy on As and 25% on Al; and the lowest mode of the waves that double the cell, at A, is 62 cm⁻¹, moving the atoms mostly perpendicular to c, with 75% of its kinetic energy on As and 25% on Al.", "A separate calculation of its harmonic spectrum, by frozen waves, found no imaginary mode at its own wavevectors.", "The remaining notes are on the crystal's structure and ground state.", "The crystal lies 6 meV per atom above another structure of this formula, a measured one (COD 1540257) in space group F-43m."]}, "run_times": {"this_property": ["Drawing of randomly displaced supercells: 1 s on 4 vCPUs (AMD EPYC).", "r²SCAN single point, 20 runs: from 9 s (32 atoms, 12 k-points) to 39 s (32 atoms, 36 k-points) on 16 vCPUs (AMD EPYC), summing to 4.9 min.", "r²SCAN single point, 92 runs: from 10 s (16 atoms, 18 k-points) to 31 s (28 atoms, 12 k-points) on 4 vCPUs (AMD EPYC), summing to 30 min.", "r²SCAN DFPT permittivity and Born charges with their ground state (4 atoms, 196 k-points, 600-point k-mesh for the density and further k-points of its own for the field's response): 40 s on 4 vCPUs (AMD EPYC).", "phono3py and FourPhonon, phonon Boltzmann transport with three-phonon scattering and randomly sampled four-phonon processes, after a fit of force constants to given forces (4 atoms, 3,971 three-phonon q-points): 3.4 min on 16 vCPUs (Intel Xeon).", "Together these used 4.3 vCPU-hours."]}}